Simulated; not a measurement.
{"formula": "NaC6O2Br4", "space_group": "P2_1/c", "property": "magnetic ground state among collinear orders", "method": {"name": "r²SCAN+rVV10", "program": "dft", "known_error": "On insulators without a U in our tests, it told rightly whether a magnet has a net moment or is an antiferromagnet in 124 of 135, missed measured ordered moments by 0.4 μB on average, and gave an order to 9 of 22 that really have none. Its competing phases and elements may have used one too. Put on one zero, their energies agreed within 0.13 meV per atom in nine of ten, but about one magnetic run in fifty ended in another state."}, "notes": ["The moments are spins alone, and a site's is that within a sphere whose radius is about 0.4 of its atom's shortest bond.", "A label such as C1 counts that element's sites, in the structure's order."], "caution": "Some of these results are doubtful; see the notes after them.", "values": {"magnetic_order": "antiferromagnetic", "kind_of_order_is_decided_in_this_method": true, "net_moment_μB_per_formula_unit": 0.0, "site_moments_μB": {"C1": [0.03, -0.03], "O": [0.09, -0.09]}, "list_of_orders": [{"order": "the ground state's order", "energy_meV_per_magnetic_atom": -25}, {"order": "parallel spins", "energy_meV_per_magnetic_atom": 0}, {"order": "no moments", "energy_meV_per_magnetic_atom": 6.0}]}, "structure": {"cell": {"a": 8.131, "b": 3.673, "c": 16.388, "beta": 111.8}, "sites": [["Na", "2a", 0, 0, 0], ["C", "4e", 0.3118, 0.0057, 0.4835], ["C", "4e", 0.3796, 0.6337, 0.9194], ["C", "4e", 0.4429, 0.1415, 0.5646], ["O", "4e", 0.1492, 0.0063, 0.4699], ["Br", "4e", 0.2072, 0.706, 0.3131], ["Br", "4e", 0.3537, 0.183, 0.1479]], "relaxed_in": "r²SCAN+rVV10", "starting_structure": "a measured one from the Crystallography Open Database"}, "ground_state": {"method": "r²SCAN+rVV10", "program": "dft", "energy_above_hull_meV_per_atom": 324}, "notes_on_the_results": {"notes": ["By their coarse meshes of k-points, the list's energies can be several meV off.", "Spins are opposed in all of the O–O pairs at 2.94 Å and in all at 3.67 Å. The spins form (1 1 −1) layers 1.2 to 2.1 Å apart, two up and two down.", "This is the lowest state found from ten collinear starts. The list's distances and energies, per O, are from rougher runs with fewer k-points, on the structure relaxed from parallel spins. With the two compared states relaxed and with the full k-points, this state lies 30 meV per O below parallel spins. In the list, the state at +6.0 is a metal.", "Where a spin is spread over several atoms, as here, the gap in r²SCAN+rVV10 was typically about half of HSE06's in our tests."]}}